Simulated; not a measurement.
{"formula": "Ag2CdSiS4", "space_group": "Pmn2_1", "property": "point defect", "of": {"defect": "S vacancy", "site": ["S", "2a", 0, 0.3945, 0.8677]}, "method": {"name": "DD-RSH-CAM supercell at one k-point, with the atoms held where r²SCAN left them after a search in PBEsol, and corrected for its size", "program": "VASP 6.6.1, with our DFT code for the band gap and the permittivities, and pydefect 0.10.1 for the correction", "known_error": "Seven anion vacancies' levels were 0.2 eV from measured ones on average."}, "notes": ["Only the nearest neighbours are listed, so longer bonds may be left out.", "The remaining notes are on the crystal's structure and ground state.", "r²SCAN puts Cu's and Ag's filled d levels too high, so such a compound's gap is typically 0.6 to 1.1 eV too narrow, and can close."], "caution": "Some of these results are doubtful; see the notes after them.", "values": {"host_band_gap_eV": 2.74, "stable_charges": [2, 0, -1, -2], "transition_levels": [{"charges": "+2/0", "above_valence_band_eV": 1.09, "below_conduction_band_eV": 1.65}, {"charges": "0/-1", "above_valence_band_eV": 2.21, "below_conduction_band_eV": 0.53}, {"charges": "-1/-2", "above_valence_band_eV": 2.66, "below_conduction_band_eV": 0.08}]}, "structure": {"cell": {"a": 7.649, "b": 7.043, "c": 6.607}, "sites": [["Ag", "4b", 0.2397, 0.1732, 0], ["Cd", "2a", 0, 0.3631, 0.4813], ["Si", "2a", 0, 0.6766, 0.9833], ["S", "2a", 0, 0.3945, 0.8677], ["S", "2a", 0, 0.6814, 0.3056], ["S", "4b", 0.2263, 0.828, 0.8799]], "relaxed_in": "r²SCAN", "starting_structure": "a calculated one from the Materials Cloud three-dimensional crystals database, as copied in the data set Massive Atomic Diversity"}, "ground_state": {"method": "r²SCAN", "program": "our DFT code", "energy_above_hull_meV_per_atom": 0, "magnetic_order": "none"}, "notes_on_the_results": {"notes": ["Charges from +2 to −2 were calculated, in a supercell of 48 atoms whose images lie 9.7 Å apart. There, at one mean-value k-point, away from Γ, VASP relaxed 16 defect structures with PBEsol, and then, with r²SCAN, the best at each charge that the defect held. A relaxation stops, often at its first step in the second functional, once it is predicted to gain under 4 meV more in the first or 8 meV in the second, and that gain is counted. One that runs out of steps may have up to 50 meV left. The size correction (after Kumagai and Oba) uses a static permittivity of 8.1 to 9.3 by axis. Of three sites it is on the one that is lowest at a charge of +2, by 0.04 and 0.21 eV in PBEsol. Its other charges were started only there, and on another site its levels may differ.", "VASP then ran DD-RSH-CAM on five of the defect's structures and on the perfect cell, with the atoms held. Those are the states that were stable in r²SCAN or might become so, and the hybrid hasn't tested any other charge. The valence-band top is the perfect cell's highest level, moved by r²SCAN's step from its k-point to the true top, and the gap of 2.7 eV is DD-RSH-CAM's by our DFT code. DD-RSH-CAM's share of exact exchange falls from 100% at short range to 17% at long range, which is the inverse of the crystal's electronic permittivity, and is half way between at 0.4 Å.", "As the Fermi level rises through the gap, the defect's charge goes from +2 to 0, then −1, then −2. (+2/0) lies 1.09 eV above the valence-band top and 1.65 eV below the conduction-band bottom. It takes more than one electron at once (negative U), and there the charge +1 lies 0.49 eV higher. (0/−1) lies 2.21 eV above the valence-band top and 0.53 eV below the conduction-band bottom. (−1/−2) lies 2.66 eV above the valence-band top and 0.08 eV below the conduction-band bottom.", "Counting from the valence-band top, the study from r²SCAN's energies, in HSE06's gap of 2.2 eV, has (+2/0) at 0.52 eV; (0/−1) at 1.82 eV; (−1/−2) at 2.12 eV. That puts (+2/0) 1.68 eV, (0/−1) 0.38 eV and (−1/−2) 0.08 eV below HSE06's conduction-band bottom.", "At a charge of +2, its nearest Si (at first 2.13 Å away) moves about 0.8 Å outwards, its 2 nearest Ag (at first 2.56 Å away) move about 0.75 Å outwards, and its nearest Cd (at first 2.56 Å away) moves about 0.8 Å outwards. At a charge of 0, one Ag atom nearby moves 1.6 Å towards the site, and then has 1 S at 2.48 Å, 1 Si at 2.60 Å, 1 Ag at 2.66 Å and 1 Cd at 3.00 Å, while one other Ag atom moves 1.6 Å towards the site. At a charge of −1, with one unpaired electron and 53% of the atoms' spin on one Cd, one Si and one Ag, one Ag atom nearby moves 1.4 Å towards the site, and then has 1 S at 2.50 Å, 1 Ag at 2.62 Å, 1 Si at 2.63 Å and 1 Cd at 2.86 Å, while one other Ag atom moves 1.3 Å towards the site. At a charge of −2, one Ag atom nearby moves 1.5 Å towards the site, and then has 1 Si at 2.44 Å, 1 S at 2.66 Å, 1 Cd at 2.72 Å and 1 Ag at 2.76 Å.", "That near the conduction-band bottom, and at so high a charge, (−1/−2) may not lie in the gap at all, given the error of the correction for the cell's size."]}, "run_times": {"this_property": ["Our DFT code, r²SCAN DFPT permittivity and Born charges with their ground state (16 atoms, 48 k-points, further k-points of its own for the field's response): 63 s on 16 vCPUs (AMD EPYC).", "Our DFT code, RPA@r²SCAN dielectric matrix at one q-point with its ground state (16 atoms, 2 k-points, 1,485 empty bands, 150 eV screening cutoff): 40 s on 16 vCPUs (AMD EPYC).", "Our DFT code, DD-RSH-CAM single point (16 atoms, 36 k-points): 2.2 min on 16 vCPUs (AMD EPYC).", "Our DFT code, r²SCAN single point (16 atoms, 36 k-points): 16 s on 4 vCPUs (AMD EPYC).", "Our DFT code, HSE06 single point (16 atoms, 36 k-points): 73 s on 16 vCPUs (AMD EPYC).", "Our DFT code, r²SCAN single point with band energies (16 atoms, 54 k-points, bands at 4 k-points): 20 s on 4 vCPUs (AMD EPYC).", "Our DFT code, r²SCAN DFPT Γ-point phonons, permittivity and Born charges with their ground state (16 atoms, 48 k-points, further k-points of its own for the field's response): 98 s on 16 vCPUs (AMD EPYC).", "pydefect, finite-size charge corrections, 21 runs: 2 to 4 s each on 4 vCPUs, summing to 47 s.", "Its runs, timed or not, include those on the perfect crystal, and the semilocal search for the defect's structures."]}}